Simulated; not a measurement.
{"series": "Permittivity and gap: rutile TiO₂ with n times 1 Ca for Ti and 2 interstitial H, in the lowest arrangement found, stress-free", "what_changes": "the share", "about": "These values are gathered from the members' own records, and the series may have further members that aren't given here. A pair of members is compared in the methods that have both. The methods disagree on it if two put it in opposite orders, each by more than any stated margin, and it's otherwise too close to tell if one is within that margin. Signs are counted likewise. A percentage is null where the mean size is within the margin. Agreement between methods doesn't show that they're right.", "quantities": [{"quantity": "1000 over the mean static permittivity", "methods_and_checks": [{"for": ["n = 0"], "about": "DFT in VASP at 0 K, in small ordered cells, from structures that the learned potential PET-MAD proposed. Each functional has its own relaxations. A ferroelectric cell's permittivity is that of one frozen domain. So a dopant or strain that makes it more polar can lower it here, and yet raise it at room temperature, by bringing the Curie point nearer. No such permittivity has a check against measurements. Of the checks against measurements that bear on such cells, r²SCAN+rVV10 passed 1 and missed 2, as the members' records say. Undoped rutile TiO₂ is much too soft here. Its permittivity in r²SCAN+rVV10 is about 270 along a and 440 along c, against a measured 90 and 167 at room temperature, and 115 and 251 at 4 K (Samara and Peercy). So it probably turns polar too readily with strain or dopants. In PBEsol even the stress-free crystal distorts, by its vibration at (½, ½, ¼), which the real one doesn't."}, {"for": ["n = 1 in 16 formula units, Ti₁₅CaH₂O₃₂", "n = 1 in 8 formula units, Ti₇CaH₂O₁₆"], "about": "DFT in VASP at 0 K, in small ordered cells, from structures that the learned potential PET-MAD proposed. Each functional has its own relaxations. A ferroelectric cell's permittivity is that of one frozen domain. So a dopant or strain that makes it more polar can lower it here, and yet raise it at room temperature, by bringing the Curie point nearer. No such permittivity has a check against measurements. Of the checks against measurements that bear on such cells, r²SCAN+rVV10 passed 1 and missed 3, as the members' records say. It missed the check of changes with doping and alloying. A doped cell is one arrangement in one shape of cell, either of which can decide the sign of a change. Undoped rutile TiO₂ is much too soft here. Its permittivity in r²SCAN+rVV10 is about 270 along a and 440 along c, against a measured 90 and 167 at room temperature, and 115 and 251 at 4 K (Samara and Peercy). So it probably turns polar too readily with strain or dopants. In PBEsol even the stress-free crystal distorts, by its vibration at (½, ½, ¼), which the real one doesn't."}], "members": [{"member": "n = 0", "note": "Its own record lists a doubt.", "r²SCAN+rVV10": 3.1, "PBEsol": 2.1, "LDA": 4.1}, {"member": "n = 1 in 16 formula units, Ti₁₅CaH₂O₃₂", "note": "By formal charges, its ions' shifts give a polarisation in µC/cm² of 5.4 in r²SCAN+rVV10, 6.4 in PBEsol and 4.4 in the LDA. Its own record lists a doubt.", "r²SCAN+rVV10": 8.2, "PBEsol": 7.0, "LDA": 9.1}, {"member": "n = 1 in 8 formula units, Ti₇CaH₂O₁₆", "note": "By formal charges, its ions' shifts give a polarisation in µC/cm² of 7.9 in r²SCAN+rVV10, 7.6 in PBEsol and 7.3 in the LDA.", "r²SCAN+rVV10": 17.1, "PBEsol": 15.6, "LDA": 17.5}], "agreement": {"margin": 0.4, "all methods": {"on_each_member's_sign": {"agree": 3, "disagree": 0}, "on_each_pair's_order": {"agree": 3, "disagree": 0}}, "PBEsol against r²SCAN+rVV10": {"on_each_member's_sign": {"agree": 3, "disagree": 0}, "on_each_pair's_order": {"agree": 3, "disagree": 0}, "mean_difference": -1.23, "mean_absolute_difference_as_percent_of_the_mean_size": 13.0, "mean_absolute_difference_in_changes_between_members_as_percent_of_their_mean_size": 3.6}, "LDA against r²SCAN+rVV10": {"on_each_member's_sign": {"agree": 3, "disagree": 0}, "on_each_pair's_order": {"agree": 3, "disagree": 0}, "mean_difference": 0.767, "mean_absolute_difference_as_percent_of_the_mean_size": 8.1, "mean_absolute_difference_in_changes_between_members_as_percent_of_their_mean_size": 4.3}}}, {"quantity": "the permittivity between fields of ±1 MV/cm along the most polarisable axis", "methods_and_checks": [{"for": ["n = 0"], "about": "DFT in VASP at 0 K, in small ordered cells, from structures that the learned potential PET-MAD proposed. Each functional has its own relaxations. Of the checks against measurements that bear on such cells, r²SCAN+rVV10 passed none and missed 1, as the members' records say."}, {"for": ["n = 1 in 16 formula units, Ti₁₅CaH₂O₃₂", "n = 1 in 8 formula units, Ti₇CaH₂O₁₆"], "about": "DFT in VASP at 0 K, in small ordered cells, from structures that the learned potential PET-MAD proposed. Each functional has its own relaxations. Of the checks against measurements that bear on such cells, r²SCAN+rVV10 passed none and missed 1, as the members' records say. A doped cell is one arrangement in one shape of cell, either of which can decide the sign of a change."}], "members": [{"member": "n = 0", "note": "Its own record lists a doubt.", "r²SCAN+rVV10": 304.0, "PBEsol": 415.0, "LDA": 272.0}, {"member": "n = 1 in 16 formula units, Ti₁₅CaH₂O₃₂", "note": "Its own record lists a doubt.", "r²SCAN+rVV10": 153.0, "PBEsol": 190.0, "LDA": 139.0}, {"member": "n = 1 in 8 formula units, Ti₇CaH₂O₁₆", "r²SCAN+rVV10": 71.2, "PBEsol": 77.6, "LDA": 69.1}], "agreement": {"margin": 8.2, "all methods": {"on_each_member's_sign": {"agree": 3, "disagree": 0}, "on_each_pair's_order": {"agree": 3, "disagree": 0}}, "PBEsol against r²SCAN+rVV10": {"on_each_member's_sign": {"agree": 3, "disagree": 0}, "on_each_pair's_order": {"agree": 3, "disagree": 0}, "mean_difference": 51.5, "mean_absolute_difference_as_percent_of_the_mean_size": 29.2, "mean_absolute_difference_in_changes_between_members_as_percent_of_their_mean_size": 44.9}, "LDA against r²SCAN+rVV10": {"on_each_member's_sign": {"agree": 3, "disagree": 0}, "on_each_pair's_order": {"agree": 3, "disagree": 0}, "mean_difference": -16.0, "mean_absolute_difference_as_percent_of_the_mean_size": 9.1, "mean_absolute_difference_in_changes_between_members_as_percent_of_their_mean_size": 12.8}}}, {"quantity": "the gap, in eV", "methods_and_checks": [{"for": ["n = 0"], "about": "DFT in VASP at 0 K, in small ordered cells, from structures that the learned potential PET-MAD proposed. Each functional has its own relaxations, but for the hybrids and any G₀W₀, which are on the r²SCAN+rVV10 structures. Of the checks against measurements that bear on such cells, HSE06 passed 1 and missed none, as the members' records say."}, {"for": ["n = 1 in 16 formula units, Ti₁₅CaH₂O₃₂", "n = 1 in 8 formula units, Ti₇CaH₂O₁₆"], "about": "DFT in VASP at 0 K, in small ordered cells, from structures that the learned potential PET-MAD proposed. Each functional has its own relaxations, but for the hybrids and any G₀W₀, which are on the r²SCAN+rVV10 structures. Of the checks against measurements that bear on such cells, HSE06 passed 1 and missed none, as the members' records say. A doped cell is one arrangement in one shape of cell, either of which can decide the sign of a change."}], "members": [{"member": "n = 0", "note": "Its own record lists a doubt.", "r²SCAN+rVV10": 2.21, "PBEsol": 1.87, "LDA": 1.84, "HSE06": 3.4, "dielectric-dependent hybrid": 3.0, "G₀W₀": 3.56}, {"member": "n = 1 in 16 formula units, Ti₁₅CaH₂O₃₂", "note": "Its own record lists a doubt.", "r²SCAN+rVV10": 2.39, "PBEsol": 2.07, "LDA": 2.05, "HSE06": 3.58, "dielectric-dependent hybrid": 3.32}, {"member": "n = 1 in 8 formula units, Ti₇CaH₂O₁₆", "r²SCAN+rVV10": 2.71, "PBEsol": 2.35, "LDA": 2.33, "HSE06": 3.89, "dielectric-dependent hybrid": 3.77}], "agreement": {"margin": 0.02, "all methods": {"on_each_member's_sign": {"agree": 3, "disagree": 0}, "on_each_pair's_order": {"agree": 3, "disagree": 0}}, "PBEsol against r²SCAN+rVV10": {"on_each_member's_sign": {"agree": 3, "disagree": 0}, "on_each_pair's_order": {"agree": 3, "disagree": 0}, "mean_difference": -0.34, "mean_absolute_difference_as_percent_of_the_mean_size": 14.0, "mean_absolute_difference_in_changes_between_members_as_percent_of_their_mean_size": 8.0}, "LDA against r²SCAN+rVV10": {"on_each_member's_sign": {"agree": 3, "disagree": 0}, "on_each_pair's_order": {"agree": 3, "disagree": 0}, "mean_difference": -0.363, "mean_absolute_difference_as_percent_of_the_mean_size": 14.9, "mean_absolute_difference_in_changes_between_members_as_percent_of_their_mean_size": 8.0}, "HSE06 against r²SCAN+rVV10": {"on_each_member's_sign": {"agree": 3, "disagree": 0}, "on_each_pair's_order": {"agree": 3, "disagree": 0}, "mean_difference": 1.19, "mean_absolute_difference_as_percent_of_the_mean_size": 48.7, "mean_absolute_difference_in_changes_between_members_as_percent_of_their_mean_size": 2.0}, "dielectric-dependent hybrid against r²SCAN+rVV10": {"on_each_member's_sign": {"agree": 3, "disagree": 0}, "on_each_pair's_order": {"agree": 3, "disagree": 0}, "mean_difference": 0.927, "mean_absolute_difference_as_percent_of_the_mean_size": 38.0, "mean_absolute_difference_in_changes_between_members_as_percent_of_their_mean_size": 54.0}}}]}